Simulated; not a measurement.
{"formula": "CaLa2TiO6", "space_group": "P2_1/c", "property": "band gap under pressure", "method": {"name": "r²SCAN, from cells of slightly less and more volume with the shape and atoms relaxed, at 0 K", "program": "dft", "known_error": "In our tests of r²SCAN on nine mostly stiff crystals without moments, the gap's dE/d ln V was on average 1.0 eV from the measured one and its dE/dP 7 meV per GPa, though a soft crystal's error per GPa can be many times that."}, "notes": ["The remaining notes are on the crystal's structure and ground state.", "In a wide-gap oxide of Ti, V, Nb, Ta, Mo or W, the gap in r²SCAN is typically 0 to 15% below the measured edge of absorption, by our tests."], "structure": {"cell": {"a": 5.677, "b": 5.876, "c": 9.906, "beta": 124.73}, "sites": [["Ca", "2a", 0, 0, 0], ["La", "4e", 0.2616, 0.0514, 0.7481], ["Ti", "2d", 0.5, 0, 0.5], ["O", "4e", 0.164, 0.0421, 0.2707], ["O", "4e", 0.2713, 0.6818, 0.0517], ["O", "4e", 0.3837, 0.2202, 0.0619]], "relaxed_in": "r²SCAN", "starting_structure": "a calculated one from the Alexandria database"}, "values": {"gap_slope_with_pressure_meV_per_GPa": 13.6, "gap_slope_with_log_volume_eV": -2.04, "least_direct_gap_slope_with_log_volume_eV": -1.61, "hydrostatic_bulk_modulus_GPa": 150}, "ground_state": {"method": "r²SCAN", "program": "dft", "energy_above_hull_meV_per_atom": 6, "band_gap_eV": 3.7, "magnetic_order": "none"}, "notes_on_the_results": {"notes": ["With 2% less and more volume (steps of 0.02 in ln V), and the shape and atoms relaxed, the pressure changes by +3.14 and −2.87 GPa, which is a bulk modulus of 150 GPa. Each 1% of volume changes a by 0.26%, b by 0.35% and c by 0.33%, and the angles too.", "The r²SCAN gap changes by +41 meV when squeezed and by −41 meV when stretched, so dE/d ln V is −2.04 eV and dE/dP is 13.6 meV per GPa.", "The least direct gap changes by +32 meV when squeezed and by −33 meV when stretched, so its dE/d ln V is −1.61 eV and its dE/dP is 10.7 meV per GPa."]}, "run_times": {"this_property": ["r²SCAN relaxation in a fixed cell, 9 runs (20 atoms, 150 k-points): from 14 s (1 step) to 29 s (4 steps) on 16 vCPUs (AMD EPYC), summing to 3.4 min.", "r²SCAN single point with band energies, 3 runs (20 atoms, 36 k-points, bands at 60 k-points): 12 to 14 s each on 16 vCPUs (AMD EPYC), summing to 39 s.", "Together these used 65 vCPU-minutes."]}}